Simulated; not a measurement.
{"material": "amorphous Sn₃₇Ga₃₅In₂₈ oxide", "family": "amorphous oxide semiconductors", "design": {"base": "In", "second": "Sn", "second_percent": 37, "third": "Ga", "third_percent": 35, "fourth": null, "fourth_percent": 0}, "nominal_atomic_percent": {"Ga": 13.04, "In": 10.43, "O": 62.76, "Sn": 13.78}, "method": "One cell of this glass, which learned potentials quenched from the melt and DFT then relaxed. One cell's values scatter about the glass's. Springs kept the hot anions from pairing. So fast a quench leaves more disorder than a real glass has, and the composition may really crystallise or unmix. VASP then calculated the cells in r²SCAN+rVV10 at one k-point, without spin. A cell counts as relaxed if no force is over 0.15 eV/Å. A learned potential proposes how the ions follow a strain or a field, and directions in which it slides are pinned. That can leave one cell's modulus a fifth too high. The moduli are Voigt's averages, an upper bound. Neighbours are counted within 1.32 times the cation's usual distance to its three nearest anions, and their means are over the cations. The mean bond length averages each kind of bond's median. The formation energy is from the elements' crystals and molecules, whose runs had their own cutoff and k-meshes, with no correction. The electrons' responses are plain r²SCAN's. ε∞ is from our DFT code, by perturbation theory on a 3×3×3 mesh, with the cells as VASP had relaxed them. The ions' part of κ is VASP's, with Born charges from a finite field at one k-point. The spectrum is VASP's, of independent electrons on a 3×3×3 mesh, with the empty bands raised by HSE06's shift. Tauc's line is fitted where α is 30,000 to 200,000 per cm, and no gap is given where it ends well below the cells' lowest transitions. The index is at 633 nm, from our DFT code's ε∞, with that spectrum's dispersion.", "check_against_measurements": {"summary": "Against measurements on dense films and bulk glasses of oxides and oxynitrides, this method's mean error, and its root-mean-square error in a change, were: density 1% low and 5% (45 cases); Young's modulus 18% low and 21% (29 cases); index 1% high and 3% (34 cases); dielectric constant κ 3% low and 37% (76 cases); Tauc gap 13% low and 23% (31 cases, and 1 with no value). Over amorphous materials of all sorts, they were 1% high and 2% for 50 bond lengths, and 1% high and 13% for 53 coordination numbers. No formation energy or thermal conductivity was compared. Those cases had ε∞ from VASP's finite field at one k-point, so the index and κ with our DFT code's ε∞ haven't been compared with measurements.", "properties": {"density": {"bar": "met", "least_change_taken_as_resolved": "12%"}, "Young's modulus": {"bar": "missed, with an error in a change of 21% (23% among films), against a bar of 11% and 64% for predicting no change", "least_change_taken_as_resolved": "26%"}, "refractive index": {"bar": "missed, with an error in a change of 4.1% among films, against a bar of 3.5% and 19% for predicting no change", "least_change_taken_as_resolved": "7%"}, "dielectric constant κ": {"bar": "missed, with an error in a change of 37% (45% among films), against a bar of 15% and 90% for predicting no change", "least_change_taken_as_resolved": "57%"}, "mean bond length": {"bar": "missed, with an error in a change of 2.7% among films, against a bar of 2% and 22% for predicting no change", "least_change_taken_as_resolved": "4%"}, "mean coordination number": {"bar": "missed, with an error in a change of 13% (15% among films), against a bar of 10% and 69% for predicting no change", "least_change_taken_as_resolved": "17%"}}}, "atoms_in_the_cell": {"Ga": 13, "In": 11, "O": 64, "Sn": 14}, "density_g_per_cm3": 6.377, "youngs_modulus_gpa": 124.186, "mean_coordination": 5.553, "mean_bond_length_angstrom": 2.049, "formation_energy_ev_per_atom": -1.841, "static_dielectric_constant": 14.666, "refractive_index": 2.1, "bulk_modulus_gpa": 126.679, "shear_modulus_gpa": 46.455, "electronic_dielectric_constant": 4.202, "hse06_gap_between_levels_at_gamma_ev": 2.456, "failures": [], "structure_from_the_learned_potential": {"cubic_cell_side_angstrom": 10.832, "positions_angstrom": {"Ga": [[10.054, 2.788, 6.201], [5.052, 4.218, 6.383], [3.18, 1.878, 10.351], [9.31, 8.674, 8.347], [0.71, 10.698, 7.297], [5.944, 9.658, 5.567], [9.014, 9.973, 2.086], [4.397, 1.126, 5.159], [1.311, 7.771, 2.984], [2.496, 9.614, 9.094], [2.84, 5.796, 5.315], [5.623, 1.804, 8.211], [6.228, 8.913, 1.288]], "In": [[4.038, 3.468, 2.894], [7.684, 4.271, 7.99], [0.638, 0.53, 0.365], [0.714, 7.505, 10.549], [2.723, 6.162, 8.377], [8.148, 6.6, 10.128], [8.398, 0.909, 10.206], [2.367, 2.764, 7.612], [2.062, 4.895, 0.644], [9.94, 9.288, 5.0], [5.858, 1.5, 1.088]], "O": [[1.198, 0.184, 9.1], [2.413, 9.919, 7.219], [8.404, 7.147, 7.817], [5.966, 7.853, 4.765], [6.531, 5.289, 6.53], [8.24, 10.188, 8.627], [5.843, 8.471, 7.297], [1.905, 3.115, 9.948], [1.428, 6.76, 1.48], [3.639, 5.521, 10.228], [5.21, 2.41, 6.287], [2.292, 9.369, 3.018], [9.041, 4.761, 9.404], [6.182, 0.442, 4.545], [6.423, 5.86, 9.457], [8.758, 3.138, 2.85], [9.261, 4.513, 6.339], [6.908, 3.418, 0.377], [5.653, 3.607, 8.581], [10.197, 8.387, 2.783], [10.203, 5.481, 3.476], [8.301, 5.896, 1.279], [2.57, 1.645, 5.878], [6.137, 2.718, 2.971], [9.683, 10.327, 0.457], [0.004, 4.269, 0.855], [10.509, 9.12, 7.08], [3.793, 1.565, 8.667], [10.125, 0.931, 6.757], [7.827, 2.104, 8.224], [4.174, 9.555, 9.876], [5.165, 5.077, 1.892], [7.7, 0.701, 1.715], [0.808, 7.717, 4.871], [3.088, 6.938, 3.829], [3.501, 1.546, 3.53], [1.009, 10.385, 5.086], [6.256, 0.746, 9.934], [1.279, 5.142, 5.949], [6.023, 0.163, 7.346], [0.991, 5.538, 9.584], [2.074, 4.065, 2.588], [6.873, 8.602, 10.442], [2.729, 0.717, 0.813], [3.228, 7.2, 6.475], [10.11, 1.976, 10.346], [8.262, 2.079, 5.523], [4.147, 10.039, 5.197], [4.387, 4.845, 4.646], [7.686, 8.633, 2.366], [7.055, 5.826, 3.537], [8.89, 7.241, 5.069], [1.704, 9.312, 0.253], [3.42, 4.57, 7.191], [9.671, 7.956, 9.996], [5.182, 10.426, 1.613], [0.258, 2.803, 4.621], [9.23, 10.826, 3.714], [1.857, 7.908, 8.886], [4.322, 2.912, 0.583], [7.908, 9.617, 5.901], [0.342, 3.162, 7.732], [0.574, 1.555, 2.364], [4.76, 7.918, 1.806]], "Sn": [[2.54, 8.88, 5.515], [5.342, 4.522, 10.406], [10.409, 5.886, 5.448], [8.74, 6.936, 2.938], [5.997, 9.641, 8.967], [3.365, 9.641, 1.325], [7.749, 1.448, 3.68], [1.537, 1.252, 4.132], [5.063, 6.611, 3.34], [10.795, 3.547, 2.691], [7.108, 7.194, 6.331], [10.731, 3.757, 9.663], [7.244, 4.312, 2.145], [8.094, 0.572, 6.905]]}}, "structure_relaxed_by_dft": {"cubic_cell_side_angstrom": 10.813, "positions_angstrom": {"Ga": [[10.033, 2.78, 6.186], [5.044, 4.21, 6.394], [3.178, 1.868, 10.324], [9.312, 8.666, 8.349], [0.738, 10.675, 7.26], [5.937, 9.641, 5.548], [9.011, 9.951, 2.069], [4.393, 1.116, 5.14], [1.296, 7.757, 2.982], [2.501, 9.597, 9.076], [2.839, 5.762, 5.321], [5.621, 1.803, 8.189], [6.218, 8.904, 1.293]], "In": [[4.032, 3.463, 2.893], [7.681, 4.261, 7.962], [0.642, 0.545, 0.351], [0.717, 7.49, 10.546], [2.703, 6.157, 8.366], [8.134, 6.595, 10.112], [8.369, 0.917, 10.201], [2.343, 2.751, 7.597], [2.07, 4.867, 0.649], [9.916, 9.282, 4.996], [5.826, 1.499, 1.089]], "O": [[1.223, 0.213, 9.073], [2.45, 9.893, 7.196], [8.406, 7.133, 7.807], [5.959, 7.836, 4.753], [6.524, 5.291, 6.517], [8.228, 10.177, 8.618], [5.831, 8.44, 7.292], [1.895, 3.11, 9.942], [1.47, 6.741, 1.485], [3.624, 5.514, 10.199], [5.211, 2.402, 6.263], [2.271, 9.374, 3.029], [9.015, 4.756, 9.392], [6.179, 0.44, 4.52], [6.397, 5.88, 9.451], [8.745, 3.129, 2.846], [9.232, 4.51, 6.322], [6.896, 3.408, 0.37], [5.628, 3.625, 8.55], [10.186, 8.366, 2.759], [10.182, 5.47, 3.483], [8.298, 5.879, 1.275], [2.563, 1.638, 5.86], [6.123, 2.717, 2.968], [9.674, 10.311, 0.434], [0.004, 4.27, 0.865], [10.511, 9.089, 7.068], [3.785, 1.561, 8.635], [10.106, 0.92, 6.753], [7.785, 2.102, 8.21], [4.175, 9.529, 9.867], [5.149, 5.081, 1.881], [7.682, 0.692, 1.696], [0.791, 7.697, 4.874], [3.085, 6.968, 3.861], [3.498, 1.534, 3.504], [1.002, 10.361, 5.09], [6.223, 0.751, 9.913], [1.262, 5.104, 5.921], [6.01, 0.151, 7.317], [0.979, 5.532, 9.559], [2.069, 4.068, 2.613], [6.871, 8.592, 10.427], [2.738, 0.713, 0.82], [3.224, 7.171, 6.488], [10.082, 1.979, 10.324], [8.243, 2.077, 5.514], [4.14, 10.01, 5.156], [4.393, 4.84, 4.63], [7.676, 8.611, 2.374], [7.042, 5.811, 3.532], [8.861, 7.234, 5.058], [1.7, 9.298, 0.262], [3.393, 4.558, 7.17], [9.656, 7.948, 10.004], [5.171, 10.413, 1.63], [0.254, 2.773, 4.608], [9.228, 0.002, 3.701], [1.825, 7.904, 8.863], [4.302, 2.927, 0.581], [7.903, 9.594, 5.891], [0.323, 3.151, 7.725], [0.576, 1.549, 2.344], [4.74, 7.904, 1.806]], "Sn": [[2.554, 8.837, 5.495], [5.332, 4.528, 10.386], [10.385, 5.893, 5.453], [8.725, 6.916, 2.937], [5.985, 9.621, 8.949], [3.356, 9.62, 1.343], [7.74, 1.445, 3.666], [1.538, 1.228, 4.109], [5.051, 6.6, 3.343], [10.777, 3.542, 2.697], [7.103, 7.19, 6.325], [10.706, 3.759, 9.654], [7.233, 4.304, 2.139], [8.082, 0.568, 6.896]]}}, "run_times": ["melt and quench on the learned potential PET-MAD-S 1.6, 6 runs (102 atoms): 2,312 to 3,152 s each on 16 vCPUs (AMD EPYC, Intel Xeon).", "r²SCAN response to a field in our DFT code, 4 runs (102 atoms): 27 to 35 s each on one H100."]}